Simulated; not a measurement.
{"formula": "Rb3Y3SnS8", "space_group": "R-3m", "property": "electric field gradients and quadrupole couplings", "method": {"name": "r²SCAN+rVV10", "program": "dft", "known_error": "In our tests on 74 crystals, 83 quadrupole couplings of various elements lay typically 10% from the measured ones, and within 25% four times in five, though small ones can be far off."}, "notes": ["The gradients are for atoms at rest. Vzz is the tensor's principal value of largest size. A coupling is the size of eQVzz/h, for the isotope's tabulated quadrupole moment Q (Stone, IAEA, INDC(NDS)-0833, 2021). A site's number counts its element's sites in the structure's order.", "Spin–orbit coupling is left out, which can move the gradients at and beside Sn. In our tests it moved some heavy elements' by next to nothing, and Bi's in Bi₂Se₃ by over half."], "caution": "The crystal's structure or ground state is in some doubt; see the notes after the results.", "values": {"sites": {"Rb": {"Vzz_1e21_V_per_m2": -7.24, "asymmetry": 0.35, "Vzz_axis": "along c", "isotope": "87Rb", "quadrupole_coupling_size_MHz": 23.4, "highest_NQR_line_MHz": 11.9}, "Y": {"Vzz_1e21_V_per_m2": 3.67, "asymmetry": 0.03}, "Sn": {"Vzz_1e21_V_per_m2": -0.61, "asymmetry": 0.0}, "S1": {"Vzz_1e21_V_per_m2": 0.75, "asymmetry": 0.0, "isotope": "33S", "quadrupole_coupling_size_MHz": 1.26, "highest_NQR_line_MHz": 0.63}, "S2": {"Vzz_1e21_V_per_m2": 9.49, "asymmetry": 0.03, "isotope": "33S", "quadrupole_coupling_size_MHz": 15.9, "highest_NQR_line_MHz": 7.96}}}, "structure": {"cell": {"a": 7.922, "c": 23.288}, "sites": [["Rb", "9d", 0.5, 0, 0.5], ["Y", "9e", 0.5, 0, 0], ["Sn", "3a", 0, 0, 0], ["S", "6c", 0, 0, 0.2694], ["S", "18h", 0.1583, 0.8417, 0.0623]], "relaxed_in": "r²SCAN+rVV10", "starting_structure": "a calculated one from the Alexandria database"}, "ground_state": {"method": "r²SCAN+rVV10", "program": "dft", "energy_above_hull_meV_per_atom": 21, "magnetic_order": "none"}, "notes_on_the_results": {"notes": ["The remaining notes are on the crystal's structure and ground state.", "At its size, the gap in r²SCAN+rVV10 is typically 20 to 40% too narrow, by our tests, and can be under half the real one."]}, "run_times": {"this_property": ["r²SCAN+rVV10 single point with electric field gradients (15 atoms, 100 k-points): 28 s on 4 vCPUs (Intel Xeon)."]}}